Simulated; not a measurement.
{"title": "The residual resistivity of Ta (bcc) with H between the sites, 6.0 for each 100 of all its sites", "composition, at.%": {"Ta": 94.3, "H": 5.7}, "the perfect crystal": "Ta (bcc), Im-3m (229)", "series": ["The residual resistivity of Ta (bcc) with H between the sites", "The residual resistivity of Ta (bcc) with defects, about 6 for each 100 of all the crystal's sites", "The residual resistivity of conductors with H between the sites, about 6 for each 100 of all the crystal's sites"], "method": "The Kubo–Greenwood formula, summed by our own script on the levels and velocities of plane-wave PAW DFT in VASP 6.6.1, in r²SCAN, PBEsol and LDA, all on structures that PBEsol relaxed at 400 eV on 2×2×2 k-points. Each method has one self-consistent run on each cell, on 8 other inequivalent k-points, at 400 eV, with a Gaussian smearing of 0.1 eV and the PBE PAW datasets H and Ta. The runs have no spin, and no moments were tried. A periodic cell conducts perfectly by itself, so each one's conductivity, as a mean over directions, was summed with an added scattering rate η of 0.1 to 0.5 eV (a Lorentzian's half width), and fitted to 1/(ρ + aη) + cη. The result is the cells' mean ρ, and the extrapolation is our own. The atoms are at rest, so it leaves out phonons, as well as grain boundaries, surfaces, spin–orbit coupling and localisation beyond the cell.", "structures found by": "Three supercells of different shapes each had 200 Ta sites. In each, 12 H atoms were put at random, but at least 2.1 Å apart, on images of one place. That place is the lowest that the learned potential PET-MAD found for a lone one, by relaxing it from 3 holes and points between neighbours. Each cell was shaken and relaxed on PET-MAD, and PBEsol then relaxed its atoms and its cell. The disorder is frozen in, and wasn't annealed. We didn't calculate whether the crystal would hold so much, or would hold it in this form, so a real film may instead have other defects, clusters or a second phase.", "our tests": "We compared about 680 of our results with about 3 defects for each 100 sites, in PBEsol, with the dilute limit by another method and program, which they needn't match exactly. In hosts with ample carriers, about 530 defects with no spin gave a median of 0.99 times that limit, with four fifths between 0.78 and 1.22 times, and all between 0.3 and 2.5. Another 70 weak scatterers, whose limit is under 5 µΩ·cm, gave 0.8 to 2.3 times, and 34 that were run with spin 0.2 to 1.9. In semimetals and other hosts with few carriers, 46 gave 0.1 to 3.3 times. That leaves out the cases that we call unresolved and ten whose guests lay in another place, and no larger amount was compared. The functionals share these errors, so their spread is no bound on them.", "lab check": "This method narrowly passed its lab check on crystals. r²SCAN (or PBEsol, for three with moments) was off by a factor of 1.32 on average, where our limit for passing is 1.35, against the measured residual resistivities of 21 crystals with 2 to 26% of vacancies or solutes. It gave 0.6 to 1.3 times the measured value, but 3.5 times for one nitride whose perfect crystal is unstable. It put in the right order all ten pairs that differ only in amount, and whose measured values differ by over 20%. None had interstitials or exchanged atoms, and none was of NiAl, TiN, Ru, Mo, Rh or Ir.", "results": {"r²SCAN": {"the residual resistivity, in µΩ·cm": 4.2, "the same from each cell alone, µΩ·cm": [4.2, 4.4, 4.0], "the same from η of 0.2 to 0.6 eV, µΩ·cm": 4.4, "the same for the perfect crystal, which should give zero, µΩ·cm": 0.0, "states at the Fermi level, per eV and atom": 1.1, "the perfect crystal's states there": 1.2}, "PBEsol": {"the residual resistivity, in µΩ·cm": 4.3, "the same from each cell alone, µΩ·cm": [4.3, 4.7, 3.9], "the same from η of 0.2 to 0.6 eV, µΩ·cm": 4.5, "the same for the perfect crystal, which should give zero, µΩ·cm": 0.0, "states at the Fermi level, per eV and atom": 1.1, "the perfect crystal's states there": 1.3}, "LDA": {"the residual resistivity, in µΩ·cm": 4.3, "the same from each cell alone, µΩ·cm": [4.4, 4.8, 3.9], "the same from η of 0.2 to 0.6 eV, µΩ·cm": 4.6, "the same for the perfect crystal, which should give zero, µΩ·cm": 0.0, "states at the Fermi level, per eV and atom": 1.1, "the perfect crystal's states there": 1.3}}, "the methods' range, as % of their mean": 2, "the resistivity over the number of defects for each 100 of all the sites, µΩ·cm": {"r²SCAN": 0.7, "PBEsol": 0.72, "LDA": 0.72}, "each element's rough share of the states at the Fermi level within the atoms' spheres, in r²SCAN, %": {"Ta": 100, "H": 0}, "the relaxed cells, in PBEsol": {"density, g/cm³": 17.0, "the perfect crystal's density, g/cm³": 17.1, "swelling over the perfect crystal with as many sites, % by volume (unsure by 0.5 points or more)": 1.0, "a guest's mean number of host atoms within 1.25 times its distance from the second nearest": {"Ta": 4.0}, "the largest principal strain of any cell against the perfect crystal, at equal volumes, % (unsure by up to 2 points)": 0.3, "rms move of the atoms from their sites, Å": 0.04, "shortest and typical distance from an atom of the first element to the nearest of the second, Å": {"H–H": [2.3, 3.95], "H–Ta": [1.89, 1.9], "Ta–Ta": [2.73, 2.81]}}, "the first cell": {"vectors, Å": [[-3.281, -6.566, -13.13], [3.274, -13.136, 6.569], [-14.777, -1.65, 4.931]], "atoms, Å": [["H", -4.09, -13.14, -1.64], ["H", -16.42, -11.5, -5.73], ["H", -2.45, -9.86, 1.65], ["H", -11.49, -7.39, -9.84], ["H", -7.37, -6.57, 1.65], ["H", -9.85, -8.21, -0.82], ["H", -11.5, -16.43, 5.75], ["H", -2.42, -14.79, 0.01], ["H", -3.28, -9.05, -4.92], ["H", -13.13, -14.78, -5.73], ["H", -4.11, -14.78, -6.56], ["H", -11.5, -13.97, 0.01], ["Ta", -9.92, -19.67, -3.28], ["Ta", -8.21, -18.05, -4.93], ["Ta", -6.59, -16.43, -6.55], ["Ta", -6.51, -19.67, -3.28], ["Ta", -4.92, -18.06, -4.92], ["Ta", -3.25, -16.48, -6.56], ["Ta", -1.64, -14.78, -8.21], ["Ta", -1.64, -18.07, -4.91], ["Ta", -14.84, -14.79, -4.89], ["Ta", -13.13, -13.08, -6.6], ["Ta", -14.78, -18.07, -1.64], ["Ta", -13.15, -16.44, -3.28], ["Ta", -11.43, -14.79, -4.88], ["Ta", -9.84, -13.14, -6.55], ["Ta", -8.2, -11.49, -8.18], ["Ta", -6.57, -9.85, -9.84], ["Ta", -4.93, -8.21, -11.49], ["Ta", -13.15, -19.71, 0.0], ["Ta", -11.52, -18.06, -1.63], ["Ta", -9.84, -16.44, -3.28], ["Ta", -8.21, -14.78, -4.91], ["Ta", -6.58, -13.13, -6.55], ["Ta", -4.95, -11.5, -8.21], ["Ta", -3.36, -9.85, -9.82], ["Ta", -8.22, -18.05, -1.62], ["Ta", -6.59, -16.43, -3.27], ["Ta", -4.97, -14.78, -4.86], ["Ta", -3.25, -13.08, -6.57], ["Ta", -1.65, -11.49, -8.2], ["Ta", -4.93, -18.07, -1.63], ["Ta", -3.29, -16.42, -3.28], ["Ta", -1.62, -14.78, -4.93], ["Ta", 0.0, -16.42, -3.3], ["Ta", -16.42, -9.8, -6.6], ["Ta", -14.78, -8.2, -8.21], ["Ta", -14.71, -11.49, -4.88], ["Ta", -13.13, -9.87, -6.55], ["Ta", -11.49, -8.25, -8.14], ["Ta", -14.78, -14.78, -1.64], ["Ta", -13.12, -13.13, -3.25], ["Ta", -11.49, -11.5, -4.91], ["Ta", -9.85, -9.86, -6.54], ["Ta", -8.21, -8.21, -8.2], ["Ta", -6.56, -6.57, -9.85], ["Ta", -13.14, -16.45, 0.0], ["Ta", -11.49, -14.83, -1.7], ["Ta", -9.84, -13.14, -3.27], ["Ta", -8.22, -11.5, -4.92], ["Ta", -6.58, -9.85, -6.56], ["Ta", -4.94, -8.2, -8.2], ["Ta", -3.29, -6.56, -9.85], ["Ta", -11.5, -18.08, 1.65], ["Ta", -9.85, -16.44, 0.01], ["Ta", -8.21, -14.78, -1.62], ["Ta", -6.6, -13.14, -3.27], ["Ta", -4.94, -11.51, -4.93], ["Ta", -3.29, -9.88, -6.63], ["Ta", -1.65, -8.19, -8.2], ["Ta", -8.22, -18.06, 1.64], ["Ta", -6.59, -16.43, 0.02], ["Ta", -4.98, -14.84, -1.63], ["Ta", -3.25, -13.14, -3.35], ["Ta", -1.62, -11.49, -4.93], ["Ta", -3.33, -16.48, 0.01], ["Ta", -1.59, -14.79, -1.71], ["Ta", 0.0, -13.14, -3.3], ["Ta", 0.01, -16.43, 0.0], ["Ta", -14.78, -8.22, -4.93], ["Ta", -13.13, -6.58, -6.56], ["Ta", -14.78, -11.48, -1.63], ["Ta", -13.13, -9.85, -3.28], ["Ta", -11.49, -8.22, -4.92], ["Ta", -9.86, -6.57, -6.56], ["Ta", -13.2, -13.1, 0.01], ["Ta", -11.49, -11.48, -1.64], ["Ta", -9.85, -9.86, -3.29], ["Ta", -8.21, -8.21, -4.92], ["Ta", -6.59, -6.56, -6.57], ["Ta", -4.92, -4.92, -8.21], ["Ta", -13.15, -16.44, 3.28], ["Ta", -11.5, -14.83, 1.71], ["Ta", -9.8, -13.11, 0.02], ["Ta", -8.2, -11.49, -1.63], ["Ta", -6.57, -9.85, -3.3], ["Ta", -4.98, -8.17, -4.93], ["Ta", -3.28, -6.54, -6.58], ["Ta", -9.85, -16.44, 3.29], ["Ta", -8.22, -14.79, 1.65], ["Ta", -6.59, -13.14, 0.03], ["Ta", -4.98, -11.45, -1.63], ["Ta", -3.29, -9.89, -3.22], ["Ta", -1.59, -8.16, -4.92], ["Ta", -6.58, -16.42, 3.29], ["Ta", -4.95, -14.78, 1.67], ["Ta", -3.28, -13.09, 0.08], ["Ta", -1.63, -11.5, -1.63], ["Ta", -0.01, -9.84, -3.28], ["Ta", -1.61, -14.79, 1.73], ["Ta", 0.02, -13.14, 0.0], ["Ta", 1.58, -14.79, 1.69], ["Ta", -16.43, -6.59, -3.29], ["Ta", -14.77, -8.21, -1.65], ["Ta", -13.15, -6.58, -3.3], ["Ta", -13.14, -9.85, 0.01], ["Ta", -11.56, -8.21, -1.68], ["Ta", -9.86, -6.56, -3.3], ["Ta", -8.23, -4.94, -4.92], ["Ta", -13.14, -13.13, 3.28], ["Ta", -11.5, -11.49, 1.66], ["Ta", -9.86, -9.92, 0.04], ["Ta", -8.15, -8.2, -1.68], ["Ta", -6.56, -6.55, -3.29], ["Ta", -4.93, -4.92, -4.93], ["Ta", -11.5, -14.73, 4.9], ["Ta", -9.86, -13.14, 3.29], ["Ta", -8.21, -11.51, 1.67], ["Ta", -6.58, -9.83, 0.01], ["Ta", -4.92, -8.2, -1.66], ["Ta", -3.28, -6.54, -3.28], ["Ta", -1.64, -4.93, -4.93], ["Ta", -9.8, -16.43, 6.62], ["Ta", -8.22, -14.79, 4.93], ["Ta", -6.58, -13.15, 3.3], ["Ta", -4.96, -11.49, 1.67], ["Ta", -3.33, -9.86, -0.05], ["Ta", -1.65, -8.21, -1.63], ["Ta", -4.93, -14.79, 4.93], ["Ta", -3.29, -13.15, 3.31], ["Ta", -1.6, -11.56, 1.66], ["Ta", 0.02, -9.85, -0.01], ["Ta", -1.65, -14.79, 4.95], ["Ta", 0.0, -13.15, 3.32], ["Ta", -13.14, -13.14, 6.57], ["Ta", -14.78, -5.0, -1.67], ["Ta", -14.77, -8.21, 1.65], ["Ta", -13.14, -6.58, 0.0], ["Ta", -11.49, -4.93, -1.63], ["Ta", -13.14, -9.85, 3.29], ["Ta", -11.51, -8.21, 1.66], ["Ta", -9.86, -6.51, 0.03], ["Ta", -8.21, -4.92, -1.65], ["Ta", -6.57, -3.28, -3.27], ["Ta", -11.5, -11.51, 4.92], ["Ta", -9.86, -9.87, 3.3], ["Ta", -8.24, -8.26, 1.66], ["Ta", -6.52, -6.57, -0.06], ["Ta", -4.91, -4.92, -1.65], ["Ta", -3.28, -3.29, -3.26], ["Ta", -11.5, -14.78, 8.23], ["Ta", -9.86, -13.14, 6.57], ["Ta", -8.21, -11.52, 4.92], ["Ta", -6.57, -9.85, 3.3], ["Ta", -4.93, -8.21, 1.65], ["Ta", -3.28, -6.56, 0.0], ["Ta", -1.64, -4.92, -1.64], ["Ta", -8.22, -14.78, 8.22], ["Ta", -6.58, -13.15, 6.57], ["Ta", -4.94, -11.5, 4.95], ["Ta", -3.34, -9.86, 3.34], ["Ta", -1.61, -8.15, 1.64], ["Ta", -0.01, -6.57, -0.01], ["Ta", -3.29, -13.14, 6.57], ["Ta", -1.65, -11.51, 4.94], ["Ta", 0.01, -9.86, 3.29], ["Ta", 0.0, -13.14, 6.58], ["Ta", 1.65, -11.51, 4.92], ["Ta", -14.78, -4.95, 1.66], ["Ta", -13.15, -6.58, 3.29], ["Ta", -11.49, -4.92, 1.66], ["Ta", -9.86, -3.28, -0.01], ["Ta", -13.15, -9.86, 6.57], ["Ta", -11.5, -8.23, 4.91], ["Ta", -9.87, -6.57, 3.3], ["Ta", -8.24, -4.86, 1.65], ["Ta", -6.56, -3.29, -0.01], ["Ta", -11.5, -11.51, 8.21], ["Ta", -9.85, -9.92, 6.53], ["Ta", -8.2, -8.21, 4.92], ["Ta", -6.53, -6.57, 3.36], ["Ta", -4.91, -4.92, 1.65], ["Ta", -3.28, -3.28, 0.01], ["Ta", -1.64, -1.64, -1.63], ["Ta", -9.87, -13.13, 9.85], ["Ta", -8.24, -11.5, 8.2], ["Ta", -6.57, -9.86, 6.57], ["Ta", -4.93, -8.22, 4.96], ["Ta", -3.3, -6.56, 3.28], ["Ta", -1.65, -4.92, 1.64], ["Ta", -0.01, -3.28, -0.01], ["Ta", -1.69, -8.22, 4.86], ["Ta", -0.01, -6.57, 3.28], ["Ta", -13.13, -3.29, 3.29], ["Ta", -13.14, -6.63, 6.54], ["Ta", -11.49, -4.92, 4.91], ["Ta", -9.86, -3.29, 3.29], ["Ta", -8.21, -1.68, 1.58], ["Ta", -8.2, -4.92, 4.93], ["Ta", -6.56, -3.3, 3.29], ["Ta", -4.93, -1.64, 1.65], ["Ta", -11.5, -14.78, 11.49]]}, "run_times": ["relaxations with the learned potential PET-MAD, and not DFT, 5 runs (55 to 212 atoms): 25 to 104 s each on 4 vCPUs (AMD EPYC).", "PBEsol relaxation, in VASP, 8 runs (200 to 212 atoms): 259 to 3,146 s each on 32 vCPUs (AMD EPYC, Intel Xeon).", "r²SCAN single point with optical matrix elements, in VASP, 6 runs (200 to 212 atoms): 2,989 to 4,045 s each on 32 vCPUs (AMD EPYC, Intel Xeon).", "PBEsol single point with optical matrix elements, in VASP, 6 runs (200 to 212 atoms): 925 to 2,431 s each on 32 vCPUs (AMD EPYC, Intel Xeon).", "LDA single point with optical matrix elements, in VASP, 6 runs (200 to 212 atoms): 1,363 to 2,569 s each on 32 vCPUs (AMD EPYC, Intel Xeon)."]}